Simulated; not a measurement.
{"formula": "BaLaAgSe2S", "space_group": "Cmcm", "property": "point defect", "of": {"defect": "Y on Ba's site"}, "method": {"name": "HSE06 supercell at one k-point, with the atoms held where r²SCAN+rVV10 left them after a search in PBEsol, and corrected for its size", "program": "VASP 6.6.1, with our DFT code for the band gap and the permittivities, and pydefect 0.10.1 for the correction"}, "notes": ["Charges from +1 to −1 were calculated, in a supercell of 48 atoms whose images lie 9.6 Å apart. There, at one mean-value k-point, away from Γ, VASP relaxed 13 defect structures with PBEsol, and then, with r²SCAN+rVV10, the best at each charge that the defect held. A relaxation stops, often at its first step in the second functional, once it is predicted to gain under 4 meV more in the first or 8 meV in the second, and that gain is counted. One that runs out of steps may have up to 50 meV left. The size correction (after Kumagai and Oba) uses a static permittivity of 12.4 to 15.5 by axis.", "Only the nearest neighbours are listed, so longer bonds may be left out.", "The remaining notes are on the crystal's structure and ground state.", "r²SCAN+rVV10 puts Cu's and Ag's filled d levels too high, so such a compound's gap is typically 0.6 to 1.1 eV too narrow, and can close."], "caution": "Some of these results are doubtful; see the notes after them.", "values": {"host_band_gap_eV": 2.31, "stable_charges": [1, 0], "further_charges_may_be_stable": true, "transition_levels": [{"charges": "+1/0", "above_valence_band_eV": null, "below_conduction_band_eV": null}]}, "structure": {"cell": {"a": 4.343, "b": 14.02, "c": 10.804}, "sites": [["Ag", "4c", 0, 0.4732, 0.25], ["Ba", "4c", 0, 0.7399, 0.25], ["La", "4a", 0, 0, 0], ["Se", "8f", 0, 0.3567, 0.0588], ["S", "4c", 0, 0.0755, 0.25]], "relaxed_in": "r²SCAN+rVV10", "starting_structure": "a calculated one from the Open Quantum Materials Database"}, "ground_state": {"method": "r²SCAN+rVV10", "program": "our DFT code", "energy_above_hull_meV_per_atom": 0, "magnetic_order": "none"}, "notes_on_the_results": {"notes": ["VASP then ran HSE06 on three of the defect's structures and on the perfect cell, with the atoms held. Those are the states that were stable in r²SCAN or might become so, and the hybrid hasn't tested any other charge. The valence-band top is the perfect cell's highest level, moved by r²SCAN's step from its k-point to the true top, and the gap of 2.3 eV is HSE06's by our DFT code.", "As the Fermi level rises through the gap, the defect's charge goes from +1 to 0. (+1/0) isn't settled: at a charge of 0, the search for a trapped electron found only one that has at most a quarter of its orbital on any one atom, and whose depth this method can't give. It isn't known whether the defect can turn negative.", "Counting from the valence-band top, the study from r²SCAN+rVV10's energies, in the same gap, has (+1/0) not settled.", "At a charge of +1, it has 2 S at 2.82 Å, 3 Se at 2.82 to 3.03 Å and 1 Ag at 3.51 Å, where Ba had 2 S at 3.17 Å, 6 Se at 3.41 to 3.60 Å and 1 Ag at 3.74 Å (of which 3 Se are now 4.00 to 4.22 Å away), and lies 0.8 Å off the site.", "Much of the conduction-band bottom lies on La, whose 4f levels r²SCAN+rVV10 misplaces, so the defect's levels are less sure than usual. At a charge of −1 the extra electrons spread widely from each of the search's usual starting structures that settled in PBEsol, whose conduction band lies too low. So four distorted starting structures were relaxed again at a k-point where that band lies 0.50 eV higher. None gave a settled structure with those electrons localised in the gap. A DX centre isn't ruled out.", "These further numbers aren't settled. By HSE06's own states, at +1, 0 and −1, (+1/0) lies 0.07 eV inside the conduction band. The energy of an electron in a wide orbital depends on the cell. At its one k-point, the perfect crystal's lowest empty level lies 0.39 eV above the conduction-band bottom, and the electron gains up to 0.10 eV by exchange with itself."], "on_the_method": {"known_error": "Twenty donors' levels were 0.13 eV from measured ones on average, but the eight deeper than 0.1 eV were 0.3 off and the worst 1.2."}}, "run_times": {"this_property": ["Our DFT code, r²SCAN single point, 2 runs (12 atoms): 12 s (48 k-points) and 18 s (144 k-points) on 4 vCPUs (AMD EPYC).", "Our DFT code, r²SCAN single point with band energies (12 atoms, 48 k-points, bands at 52 k-points): 10 s on 16 vCPUs (AMD EPYC).", "Our DFT code, r²SCAN single point with band energies, 2 runs (12 atoms, 48 k-points): 13 s (bands at 16 k-points) and 14 s (bands at 8 k-points) on 4 vCPUs (AMD EPYC).", "Our DFT code, HSE06 single point with band energies (12 atoms, 48 k-points, bands at 2 k-points): 4.6 min on 16 vCPUs (Intel Xeon).", "Our DFT code, r²SCAN single point with band energies (12 atoms, 81 k-points, bands at 4 k-points): 21 s on 4 vCPUs (Intel Xeon).", "Our DFT code, r²SCAN DFPT Γ-point phonons, permittivity and Born charges with their ground state (12 atoms, 48 k-points, further k-points of its own for the field's response): 55 s on 16 vCPUs (AMD EPYC).", "pydefect, finite-size charge corrections, 21 runs: 2 to 3 s each on 4 vCPUs, summing to 45 s.", "Its runs, timed or not, include those on the perfect crystal, and the semilocal search for the defect's structures."]}}